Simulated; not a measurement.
{"formula": "C9H9NO4", "space_group": "P-1", "property": "band gap", "method": {"name": "HSE06, without phonons or spin–orbit coupling, but for the values that name the coupling", "program": "dft", "known_error": ""}, "notes": ["HSE06's band edges were sought on its k-mesh, at points where the ground state's bands lie at or near their edges, and where its own levels pointed to a narrower gap. So a place that symmetry doesn't fix is usually taken from those bands, and is only rough.", "Coordinates of k are in the reciprocal axes of the conventional cell."], "structure": {"cell": {"a": 6.945, "b": 8.096, "c": 8.408, "alpha": 75.65, "beta": 76.07, "gamma": 67.55}, "sites": [["C", "2i", 0.1073, 0.3609, 0.248], ["C", "2i", 0.183, 0.179, 0.3562], ["C", "2i", 0.1929, 0.1709, 0.5216], ["C", "2i", 0.2277, 0.0288, 0.1146], ["C", "2i", 0.2457, 0.0193, 0.291], ["C", "2i", 0.2558, 0.0065, 0.6288], ["C", "2i", 0.2836, 0.4193, 0.1372], ["C", "2i", 0.3085, 0.8571, 0.4031], ["C", "2i", 0.3101, 0.8468, 0.5701], ["H", "2i", 0.0025, 0.3652, 0.1671], ["H", "2i", 0.0144, 0.4653, 0.3238], ["H", "2i", 0.064, 0.1024, 0.0953], ["H", "2i", 0.1502, 0.2966, 0.5666], ["H", "2i", 0.2663, 0.0021, 0.7563], ["H", "2i", 0.2768, 0.8957, 0.0812], ["H", "2i", 0.3235, 0.1033, 0.0277], ["H", "2i", 0.3466, 0.6175, 0.9864], ["H", "2i", 0.3624, 0.7154, 0.6483], ["O", "2i", 0.2195, 0.5873, 0.0573], ["O", "2i", 0.3054, 0.5681, 0.4266], ["O", "2i", 0.4688, 0.319, 0.1228], ["O", "2i", 0.4733, 0.3429, 0.7726], ["N", "2i", 0.3844, 0.6827, 0.3474]], "relaxed_in": "r²SCAN+rVV10", "starting_structure": "a measured one from the Crystallography Open Database"}, "values": {"band_gap_eV": 3.55, "gap_type": "indirect, but nearly direct", "valence_top_at": "zone-boundary point k = (0, 0, 0.5)", "conduction_bottom_at": "near k = (0.3, 0.29, 0.43)", "least_direct_gap_eV": 3.57, "least_direct_gap_at": "zone-boundary point k = (0, 0, 0.5)", "band_gap_with_spin_orbit_eV": 3.55}, "ground_state": {"method": "r²SCAN+rVV10", "program": "dft", "energy_above_hull_meV_per_atom": 322, "band_gap_eV": 2.64, "magnetic_order": "none"}, "notes_on_the_results": {"notes": ["Spin–orbit coupling doesn't change the gap in r²SCAN on this structure, and so is taken not to change HSE06's.", "The remaining notes are on the crystal's structure and ground state.", "Its volume ends 8% smaller than in the measured structure from which it began. The calculation leaves out thermal and zero-point expansion."]}, "run_times": {"this_property": ["HSE06 single point with band energies (46 atoms, 24 k-points, bands at 5 k-points): 27 s on 16 vCPUs (AMD EPYC).", "r²SCAN single point, 2 runs (46 atoms): 7 s (24 k-points) and 14 s (100 k-points) on 16 vCPUs (AMD EPYC).", "r²SCAN single point with band energies, 2 runs (46 atoms, 24 k-points): 9 s (bands at 22 k-points) and 45 s (bands at 117 k-points) on 16 vCPUs.", "r²SCAN+SOC single point with band energies (46 atoms, 24 k-points, with a search for the band edges over many further k-points): 18 s on 16 vCPUs (AMD EPYC).", "Together these used 32 vCPU-minutes.", "Of these, the runs added for a study of the band edges with spin–orbit coupling (methods run: r²SCAN, r²SCAN+SOC) used 25 vCPU-minutes.", "A calculation may also rest on runs that weren't added for it."]}}